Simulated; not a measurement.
{"formula": "C12H26Cl2N2O2", "space_group": "P-1", "property": "orbital make-up of the electronic states", "method": {"name": "r²SCAN+rVV10, with Löwdin's projections of the states", "program": "our DFT code", "known_error": "In our tests on 61 crystals, our DFT code and VASP agreed within 0.05 eV on a centre and 1 point on a share nine times in ten, but another choice of orbitals often changes a share by 10 to 60% of itself, and typically moves a centre by 0.1 eV, or by 0.3 for an early metal's d and 0.7 for a metal's p."}, "notes": ["Our DFT code projects the states on free atoms' orbitals, made orthogonal by Löwdin's method, and our own script averages over energy, so counts and shares are approximate.", "A shell's centre is the mean energy of the middle 80% of its filled states, over all its element's atoms, and its marks are the means around their 10% and 90% points. Its count includes its share of the bonds, so a formally empty shell has one too.", "What a shell has below the lowest energy that is counted, as in the 2s bands of N, O and F, is left out, so its count can be short.", "Energies are from the valence-band top, and states are counted down to −12 eV. A shell may have gaps between its marks, so its centre is a mean and needn't be a level. Weight in a distant band can pull a mark far out, and the centre too.", "The shares of the highest filled and the lowest empty state are means over any states that are degenerate with them. Those within 0.3 eV can differ, since a flatter band nearby can outweigh that state.", "The rest of the states lies in shells that aren't named, such as most elements' outer s, or in no orbital, as between the atoms.", "The remaining notes are on the crystal's structure and ground state.", "In a crystal of molecules, the gap in r²SCAN+rVV10 was typically 35 to 45% narrower than by G₀W₀ in our tests."], "values": {"filled_shells": {"C 2p": {"electrons_per_atom": 2.9, "centre_eV": -4.27, "lower_mark_eV": -8.2, "upper_mark_eV": -1.7}, "H 1s": {"electrons_per_atom": 0.6, "centre_eV": -4.82, "lower_mark_eV": -9.3, "upper_mark_eV": -1.6}, "O 2p": {"electrons_per_atom": 4.8, "centre_eV": -3.13, "lower_mark_eV": -7.6, "upper_mark_eV": -0.2}, "N 2p": {"electrons_per_atom": 3.6, "centre_eV": -7.1, "lower_mark_eV": -9.9, "upper_mark_eV": -3.1}, "Cl 3p": {"electrons_per_atom": 5.7, "centre_eV": -0.5, "lower_mark_eV": -1.4, "upper_mark_eV": -0.2}}, "shares_within_0.3_eV_of_the_valence_band_top_percent": {"Cl 3p": 41, "O 2p": 37, "C 2p": 13, "H 1s": 6, "N 2p": 2, "the rest": 1}, "shares_within_0.3_eV_of_the_conduction_band_bottom_percent": {"H 1s": 46, "C 2p": 17, "N 2p": 1, "O 2p": 1, "the rest": 35}, "shares_of_the_highest_filled_state_percent": {"O 2p": 42, "Cl 3p": 33, "C 2p": 14, "H 1s": 8, "N 2p": 2, "the rest": 1}, "shares_of_the_lowest_empty_state_percent": {"H 1s": 51, "C 2p": 19, "N 2p": 1, "O 2p": 1, "the rest": 28}}, "structure": {"cell": {"a": 5.702, "b": 7.066, "c": 9.888, "alpha": 104.45, "beta": 95.24, "gamma": 110.03}, "sites": [["C", "2i", 0.0167, 0.035, 0.4338], ["C", "2i", 0.1286, 0.8956, 0.8467], ["C", "2i", 0.1198, 0.7544, 0.7009], ["C", "2i", 0.1654, 0.7666, 0.946], ["C", "2i", 0.2954, 0.6224, 0.8693], ["C", "2i", 0.3268, 0.6707, 0.7276], ["H", "2i", 0.0194, 0.3307, 0.0385], ["H", "2i", -0.0225, 0.9, 0.3405], ["H", "2i", 0.0633, 0.3782, 0.3394], ["H", "2i", 0.0424, 0.0688, 0.1464], ["H", "2i", 0.1674, 0.7617, 0.4955], ["H", "2i", 0.1726, 0.4564, 0.8456], ["H", "2i", 0.2088, 0.1491, 0.4454], ["H", "2i", 0.291, 0.0457, 0.8709], ["H", "2i", 0.2754, 0.8677, 0.0511], ["H", "2i", 0.3475, 0.9865, 0.6225], ["H", "2i", 0.422, 0.4381, 0.6327], ["H", "2i", 0.4773, 0.6466, 0.9314], ["H", "2i", 0.5127, 0.7993, 0.741], ["O", "2i", 0.2966, 0.4975, 0.6096], ["N", "2i", 0.1662, 0.8646, 0.5902], ["Cl", "2i", 0.3596, 0.7269, 0.3004]], "relaxed_in": "r²SCAN+rVV10", "starting_structure": "a measured one from the Crystallography Open Database"}, "ground_state": {"method": "r²SCAN+rVV10", "program": "our DFT code", "energy_above_hull_meV_per_atom": 115, "magnetic_order": "none"}, "run_times": {"this_property": ["Our DFT code, r²SCAN+rVV10 single point with density of states (44 atoms, 60 k-points, 594-point k-mesh for the density of states): 53 s on 16 vCPUs (AMD EPYC)."]}}